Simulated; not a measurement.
{"formula": "Ce4Si2O7S3", "space_group": "I4_1/amd", "property": "magnetic ordering temperature, exchange couplings and magnons", "method": {"name": "r²SCAN fit to collinear orders' energies, with a classical Monte Carlo", "program": "The DFT code and UppASD 6.0.2", "known_error": "Our tests had too few crystals with such spins to give its error."}, "notes": ["These values belong to the calculated collinear order, which may well not be the real one, and another order would have others.", "The Curie–Weiss temperature is much rougher than an ordering temperature, and can have the wrong sign where couplings compete.", "With the same couplings, quantum spins S would have mean-field and Curie–Weiss temperatures (S + 1)/S times as large as these classical ones.", "An element's sites are numbered as they come in the structure.", "The remaining notes are on the crystal's structure and ground state.", "r²SCAN leaves the 4f electron of trivalent Ce at the Fermi level, which can make an insulator a metal. A partly filled 4f shell has several states in r²SCAN, and a calculation can end in one that is up to 0.1 eV per atom above the lowest.", "Beside the open 4f shell of trivalent Ce, Eu or Yb, the gap in r²SCAN usually opens at the 4f levels, and was 4 to 8 times too narrow in our tests on five oxides.", "r²SCAN can choose the wrong magnetic order, or give one to a crystal that really has none."], "caution": "Some of these results are doubtful; see the notes after them.", "structure": {"origin_choice": 2, "cell": {"a": 12.065, "c": 14.293}, "sites": [["Ce", "16g", 0.171, 0.421, 0.875], ["Ce", "16h", 0, 0.0127, 0.3419], ["Si", "16h", 0, 0.1266, 0.0971], ["O", "8e", 0, 0.25, 0.1446], ["O", "16h", 0, 0.025, 0.1738], ["O", "32i", 0.1173, 0.1104, 0.043], ["S", "4a", 0, 0.75, 0.125], ["S", "4b", 0, 0.25, 0.375], ["S", "16f", 0.3508, 0, 0]], "relaxed_in": "r²SCAN", "starting_structure": "a measured one from the Crystallography Open Database"}, "values": {"neel_temperature_K": null}, "ground_state": {"method": "r²SCAN", "program": "dft", "energy_above_hull_meV_per_atom": 0, "magnetic_order": "antiferromagnetic", "kind_of_order_is_decided_in_this_method": false}, "notes_on_the_results": {"notes": ["Those differ slightly, which adds to the error of any difference between the runs, and can by itself fail a check.", "The fit is too poor for any of the figures below to be given as a value. Such a misfit comes from couplings of more than two spins, from orbitals that are filled differently in different orders, or from longer couplings than could be fitted.", "The couplings are from the energies of collinear orders, with the relaxed crystal held. 40 runs were made, in cells of up to 128 atoms, of which 17 are left out, 16 for moments that changed their sizes or directions and 1 for failing to finish. The k-meshes have 8 to 16 points. The order's distortion, which is averaged out of the structure, is left out of these runs too. It lowers the calculated order, so the model can understate that order's stability and its ordering temperature.", "They are fitted to E = −Σ J e·e over pairs of unit vectors, so a positive J favours parallel spins. There are 7 couplings, out to 5.6 Å, which take in those of longer bonds. Of the couplings, 6 are too small to tell from none, and taken as none. The fit misses the energies by 13 meV per spin, where those energies span 68 meV per spin. The spins are Ce1 1.0 and Ce2 1.0 μB, by the orders' net moments. Spin–orbit coupling is left out, and the functional describes the f moments of Ce badly, so what follows may be far from the truth.", "The chief couplings in meV, each with the first atom's number of such neighbours and how their spins lie: Ce1–Ce2 −12.7 (2 at 4.15 Å, 75% opposed).", "All of one atom's couplings add up to: Ce1 +12.7, Ce2 +12.7 meV. In such a sum each counts as positive where it favours this order. In the model, parallel spins lie 19 meV per spin above this order, with the structure held.", "Cooled in UppASD, the model ends in a spiral or canted state, 6.3 meV per spin below this order. That gain is 50.0% of the cooled state's energy. In that state the Ce1–Ce2 pairs at 4.15 Å that are parallel in this order have a mean cosine of −1.00. The gain is under twice what the fit misses its own energies by, so it doesn't show which state is really lower.", "In a classical Monte Carlo (UppASD) it is disordered even at a twenty-fifth of the 98 K of mean field, so no ordering temperature or magnons are given. Its couplings of over a twentieth of the strongest join the spins only into small groups. The Curie–Weiss temperature is −98 K for these classical spins.", "The remaining notes are on the crystal's structure and ground state.", "The magnetic order is undecided, since the lowest states are too close to rank with confidence.", "The gap depends on the order: in r²SCAN and on the same k-points, another state, with a net moment of 2.0 μB per formula unit, has a gap that is 0.07 eV narrower.", "The magnetic order is in doubt, since the runs that ranked the orders may have filled the orbitals differently.", "In its magnetic order, a distortion shifts atoms by up to 0.06 Å, which is averaged out in the structure that is given."]}, "run_times": {"this_property": ["r²SCAN single point, 2 runs (64 atoms, 16 k-points, spin-polarised): 2.7 min each on 16 vCPUs (Intel Xeon).", "r²SCAN single point, with its SCF unconverged, 18 runs (spin-polarised): from 4.5 min (64 atoms, 16 k-points) to 1.8 h (128 atoms, 8 k-points) on 16 vCPUs, summing to 10 h.", "r²SCAN single point, 26 runs (64 atoms, 16 k-points, spin-polarised): 7.0 min to 2.8 h each on 16 vCPUs, summing to 19 h.", "r²SCAN single point, 11 runs (128 atoms, 8 k-points, spin-polarised): 68 min to 3.8 h each on 32 vCPUs, summing to 28 h.", "r²SCAN single point, out of memory, 2 runs (128 atoms, 8 k-points, spin-polarised): 2 to 5 s each on 16 vCPUs.", "UppASD, classical Heisenberg Monte Carlo temperature scan with the model's ground state (16 spins and 16 couplings per cell, supercells of some thousands of spins): 14 s on 16 vCPUs (AMD EPYC).", "Together these used 1360 vCPU-hours."]}}